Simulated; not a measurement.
{"formula": "SrSbSe3", "space_group": "P2_12_12_1", "property": "orbital make-up of the electronic states", "method": {"name": "r²SCAN+rVV10, with Löwdin's projections of the states", "program": "our DFT code", "known_error": "In our tests on 61 crystals, our DFT code and VASP agreed within 0.05 eV on a centre and 1 point on a share nine times in ten, but another choice of orbitals often changes a share by 10 to 60% of itself, and typically moves a centre by 0.1 eV, or by 0.3 for an early metal's d and 0.7 for a metal's p."}, "notes": ["Our DFT code projects the states on free atoms' orbitals, made orthogonal by Löwdin's method, and our own script averages over energy, so counts and shares are approximate.", "A shell's centre is the mean energy of the middle 80% of its filled states, over all its element's atoms, and its marks are the means around their 10% and 90% points. Its count includes its share of the bonds, so a formally empty shell has one too.", "Energies are from the valence-band top, and states are counted down to −17 eV. A shell may have gaps between its marks, so its centre is a mean and needn't be a level. Weight in a distant band can pull a mark far out, and the centre too.", "The shares of the highest filled and the lowest empty state are means over any states that are degenerate with them. Those within 0.3 eV can differ, since a flatter band nearby can outweigh that state.", "The rest of the states lies in shells that aren't named, such as most elements' outer s, or in no orbital, as between the atoms. Most metals' empty p shells aren't projected on, so their neighbours' counts and shares take in part of that weight.", "The empty d shell of Sr is projected on for the shares, and not for the counts.", "The d shell of Sr is wide enough to take in part of the neighbours' states, so its weight in the filled states can be too high.", "These states are calculated without spin–orbit coupling, which would split Sb 5p and Se 4p.", "The remaining notes are on the crystal's structure and ground state.", "Without spin–orbit coupling, a narrow gap in r²SCAN+rVV10 of a compound of Sb, Te, Hg or Tl can be too wide as well as too narrow."], "structure": {"cell": {"a": 4.241, "b": 15.52, "c": 33.382}, "sites": [["Sr", "4a", 0.2013, 0.0393, 0.0785], ["Sr", "4a", 0.2349, 0.1128, 0.9537], ["Sr", "4a", 0.2386, 0.9759, 0.2087], ["Sr", "4a", 0.2534, 0.8229, 0.3262], ["Sb", "4a", 0.2328, 0.3095, 0.388], ["Sb", "4a", 0.2308, 0.3725, 0.5115], ["Sb", "4a", 0.2413, 0.218, 0.274], ["Sb", "4a", 0.247, 0.4381, 0.6354], ["Se", "4a", 0.1138, 0.3005, 0.9066], ["Se", "4a", 0.1741, 0.6483, 0.2745], ["Se", "4a", 0.192, 0.7696, 0.1693], ["Se", "4a", 0.1915, 0.8383, 0.0537], ["Se", "4a", 0.2377, 0.7695, 0.5367], ["Se", "4a", 0.2207, 0.4691, 0.9897], ["Se", "4a", 0.213, 0.8982, 0.9341], ["Se", "4a", 0.2205, 0.5332, 0.8619], ["Se", "4a", 0.235, 0.4029, 0.1144], ["Se", "4a", 0.2305, 0.9648, 0.814], ["Se", "4a", 0.2478, 0.8263, 0.6502], ["Se", "4a", 0.2524, 0.3731, 0.2397]], "relaxed_in": "r²SCAN+rVV10", "starting_structure": "a calculated one from the Materials Project"}, "values": {"filled_shells": {"Sb 5s": {"electrons_per_atom": 1.9, "centre_eV": -8.61, "lower_mark_eV": -13.4, "upper_mark_eV": -1.7}, "Sb 5p": {"electrons_per_atom": 2.5, "centre_eV": null, "lower_mark_eV": null, "upper_mark_eV": -1.6}, "Se 4p": {"electrons_per_atom": 4.7, "centre_eV": -2.46, "lower_mark_eV": -5.1, "upper_mark_eV": -0.9}}, "shares_within_0.3_eV_of_the_valence_band_top_percent": {"Se 4p": 72, "Sb 5s": 14, "Sb 5p": 8, "Sr 4d": 2, "the rest": 3}, "shares_within_0.3_eV_of_the_conduction_band_bottom_percent": {"Sb 5p": 59, "Se 4p": 23, "Sr 4d": 3, "Sb 5s": 2, "the rest": 14}, "shares_of_the_highest_filled_state_percent": {"Se 4p": 69, "Sb 5s": 18, "Sb 5p": 6, "Sr 4d": 3, "the rest": 3}, "shares_of_the_lowest_empty_state_percent": {"Sb 5p": 59, "Se 4p": 22, "Sr 4d": 2, "Sb 5s": 1, "the rest": 15}}, "ground_state": {"method": "r²SCAN+rVV10", "program": "our DFT code", "energy_above_hull_meV_per_atom": 0, "magnetic_order": "none"}, "notes_on_the_results": {"notes": ["Part of Sb 5p lies far down, among the s bands, which pull its lower mark down to −10.8 eV, and can pull its centre too, which comes out at −4.08 eV, so neither is given as a value."]}, "run_times": {"this_property": ["Our DFT code, r²SCAN+rVV10 single point with density of states, 2 runs (80 atoms, 63 k-points, 156-point k-mesh for the density of states): 1.7 h each on 16 vCPUs (Intel Xeon).", "Of these, the runs added for the analysis of the shells (methods run: r²SCAN+rVV10) used 27 vCPU-hours.", "Of these, the runs added for the analysis of the band edges (methods run: r²SCAN+rVV10) used 27 vCPU-hours.", "A calculation may also rest on runs that weren't added for it."]}}